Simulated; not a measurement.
{"material": "amorphous SiO₂/largely crystalline HfO₂ with an oxide layer of 50% Sc and 50% W", "family": "dipole layers between amorphous silica and largely crystalline hafnia", "design": {"dopant": "W", "codopant": "Sc", "share": 50}, "added_cations_1e14_per_cm2": {"Sc": 3.63, "W": 3.63}, "method": "Learned potentials made this structure. NEP89 quenched the two films, and PET-MAD relaxed them, and then, with every mass set to 25 u, melted the middle of the stack at 5000 K, held it at 3200 K for 4.5 ps, cooled it to 1400 K in 9 ps and then to 100 K, and relaxed it. r²SCAN at 500 eV (PAW, Γ point, dipole correction) then relaxed it for up to 12 steps, towards 0.12 eV/Å. Atoms tagged 0 stayed where the potentials put them, and those tagged 2 moved as one body. The undoped stacks' and crystalline oxides' values were calculated beforehand in the DFT code, with the same PAW files. A threshold shift is the vacuum step of a blank, which is the same stack with a layer of HfO₂, less this stack's.", "check_against_measurements": "This method missed its check: for six elements, differences between mean shifts were 0.32 V off, where 0.25 was allowed and predicting no change gives 0.44. That supports a large change's direction, and not its size. The other quantities are unchecked. Measured with Sc alone, in other stacks: −0.05 V for a whole film of its oxide, with fixed charge taken out (Adachi et al., ECS Transactions 11(4), 157, 2007). No measured shift was compared for W.", "limits": "There is no silicon channel, gate metal or fixed charge, and the layer was put at the interface by hand. The potentials have no explicit long-range electrostatics. PET-MAD's energies favour large dipoles more than r²SCAN's do, so it probably exaggerates differences between layers. The slab's free faces can set its gap. The melt's height is fixed by an assumed volume for each oxide, which the added thickness mostly repeats.", "note": "This is one small glass. Its step scatters from glass to glass by 0.6 to 1.2 V, depending on the layer, so only the mean of many is a prediction. A state's shares are as the DFT code divides it among the atoms, and another division would give other shares.", "zero_of_the_shifts": "The blank only adds HfO₂ to HfO₂, which should shift nothing, yet its vacuum step lies 0.26 ± 0.05 V from that of the stack with no layer, for an unknown cause. So the zero of these shifts is unsure by about that much, and those from the blank were mostly more negative than the measured ones. This layer's mean shift is negative from the blank and positive from the stack with no layer, so the calculation doesn't show which way it moves a threshold.", "threshold_shift_of_all_cells_V": {"mean": -0.121, "standard_error": 0.074, "cells": 128, "mean_from_the_stack_with_no_layer": 0.144}, "r2SCAN": {"vacuum_step_hafnia_less_silica_eV": -2.237, "slab_gap_eV": 2.886, "highest_filled_state_shares": {"O": 0.95, "Si": 0.03, "Hf": 0.0, "W": 0.01, "Sc": 0.02}, "lowest_empty_state_shares": {"O": 0.39, "Si": 0.0, "Hf": 0.03, "W": 0.55, "Sc": 0.03}, "threshold_shift_V": 0.819, "largest_force_left_eV_per_angstrom": 1.168, "dopants": {"Sc": {"effective_coordination_number": 4.9, "oxygen_bond_angstrom": 2.09, "share_of_its_oxygens_on_Si": 0.4, "share_of_its_oxygens_on_Hf": 0.4}, "W": {"effective_coordination_number": 4.37, "oxygen_bond_angstrom": 1.827, "share_of_its_oxygens_on_Si": 0.11, "share_of_its_oxygens_on_Hf": 0.44}}, "Si_O_Si_bridges": 44, "oxygens_on_one_Si": 8, "O_O_bonds": 0}, "structure_from_the_learned_potentials": {"cell_angstrom": [10.5, 10.5, 30.0], "elements": "O O O O O O Si O O O O O Si Si O O Si O O Si O O Si Si O O O Si O Si Si O O O O O Si O O O Si O O Si Si Si O Si Si Si Si Si O O Si Si O O O O O Si O O Si O O O O O O O Hf O Hf Hf O Hf Hf Hf O Hf O O O O O O O Hf Hf O Hf Hf O O O O Hf O O O Hf O O O O Hf O O O O O Hf O O O Hf Hf Hf O Hf O O O Hf Hf O O O O O O O O O O Hf Hf O O O Hf O W Sc O O O O O Sc W O O O W Sc O O O O O O O O W O O Sc", "tags": "11011101000011110100001111110101011001101010001011111001111110011000000121112121222212212121211121221121211211122111211112222122112212222121112211111111111111111111111111", "positions_angstrom": [[8.508, 3.938, 11.022], [2.54, 10.31, 12.792], [5.738, 10.232, 6.453], [9.308, 7.092, 14.907], [3.199, 3.748, 12.254], [4.262, 0.587, 10.994], [6.43, 6.566, 7.681], [1.925, 6.039, 11.929], [1.25, 0.537, 7.566], [0.655, 1.933, 5.445], [3.642, 8.702, 6.891], [6.142, 5.999, 9.203], [4.793, 4.247, 12.076], [5.116, 6.739, 10.197], [10.042, 1.375, 9.266], [5.206, 9.354, 12.871], [0.728, 7.141, 8.082], [2.317, 1.958, 9.516], [9.621, 7.134, 5.535], [8.644, 1.46, 8.42], [10.139, 5.967, 7.839], [3.02, 0.403, 5.773], [2.038, 4.582, 15.889], [8.631, 0.336, 12.4], [6.993, 7.315, 13.46], [7.925, 1.395, 11.383], [3.537, 6.681, 15.446], [1.864, 4.593, 12.681], [0.461, 9.756, 5.34], [6.522, 8.498, 12.387], [0.999, 1.764, 8.602], [4.594, 5.601, 11.189], [2.16, 6.698, 7.429], [1.065, 7.31, 9.641], [5.911, 3.277, 11.294], [4.944, 6.432, 6.966], [1.363, 0.512, 5.949], [7.558, 2.473, 9.151], [7.857, 9.396, 12.134], [7.773, 0.113, 8.194], [3.2, 0.584, 9.76], [8.379, 9.39, 6.023], [8.704, 5.16, 13.248], [7.14, 9.61, 7.08], [4.124, 10.233, 6.83], [3.674, 7.267, 7.602], [4.752, 1.222, 13.639], [10.28, 2.947, 6.43], [0.828, 6.99, 11.198], [8.11, 6.33, 14.172], [1.245, 9.949, 11.809], [7.401, 2.786, 10.742], [0.417, 3.961, 12.228], [0.056, 8.493, 7.486], [9.87, 8.713, 6.034], [4.167, 0.133, 12.597], [10.281, 0.19, 12.113], [0.863, 8.387, 11.989], [5.282, 4.602, 13.561], [9.91, 6.203, 11.245], [0.17, 1.306, 14.867], [9.252, 5.818, 6.483], [8.962, 2.128, 6.968], [5.976, 7.835, 11.013], [9.523, 4.779, 11.92], [9.746, 4.379, 5.839], [3.961, 7.389, 9.197], [6.796, 8.162, 7.744], [7.65, 5.815, 6.888], [4.055, 0.388, 8.324], [0.745, 3.134, 7.746], [1.933, 10.135, 10.302], [5.188, 6.656, 23.13], [6.988, 1.328, 19.17], [5.053, 0.544, 19.109], [8.761, 5.644, 19.382], [5.188, 2.772, 24.603], [6.813, 8.254, 20.532], [3.438, 4.068, 24.233], [1.66, 0.453, 19.382], [1.688, 2.773, 24.605], [6.939, 9.319, 24.231], [10.438, 0.289, 22.845], [6.938, 2.818, 22.649], [7.665, 3.865, 18.657], [5.19, 8.024, 24.601], [5.188, 10.464, 24.655], [3.29, 1.935, 19.012], [3.436, 2.817, 22.648], [1.607, 5.637, 19.244], [3.438, 9.319, 24.231], [6.25, 9.306, 18.521], [6.936, 4.068, 24.233], [10.462, 3.138, 20.609], [5.21, 9.494, 20.754], [10.483, 1.847, 19.049], [3.438, 0.29, 22.841], [6.617, 9.919, 15.619], [8.686, 6.654, 23.131], [10.442, 8.069, 22.644], [1.671, 9.467, 20.885], [8.784, 1.657, 20.973], [10.438, 9.316, 24.232], [1.698, 1.718, 21.014], [3.439, 5.541, 22.844], [3.344, 9.841, 19.046], [5.124, 1.752, 20.918], [1.688, 6.654, 23.129], [1.58, 0.856, 17.214], [5.83, 4.886, 17.353], [1.714, 4.258, 20.838], [8.688, 8.023, 24.602], [8.688, 10.465, 24.66], [7.036, 2.899, 20.503], [3.358, 4.626, 18.998], [5.414, 4.208, 20.397], [10.439, 2.816, 22.651], [8.884, 0.528, 19.166], [10.413, 8.359, 20.507], [3.471, 3.204, 20.569], [9.142, 0.71, 17.122], [5.189, 1.405, 23.13], [3.439, 8.068, 22.646], [1.688, 5.214, 24.656], [5.188, 5.214, 24.658], [5.131, 5.678, 19.063], [1.688, 1.404, 23.133], [8.689, 2.774, 24.606], [8.472, 9.409, 20.373], [5.935, 7.252, 16.382], [8.684, 5.214, 24.659], [6.937, 5.54, 22.843], [8.647, 4.211, 20.884], [6.942, 8.069, 22.645], [1.688, 8.023, 24.6], [6.94, 0.292, 22.843], [1.689, 10.464, 24.658], [3.434, 8.424, 20.545], [10.437, 4.068, 24.235], [1.351, 8.375, 16.536], [4.994, 6.923, 20.868], [8.759, 6.967, 21.009], [8.69, 1.406, 23.134], [10.436, 5.541, 22.845], [3.013, 7.788, 16.746], [10.095, 7.165, 16.676], [1.727, 4.805, 14.315], [6.722, 2.902, 15.869], [4.01, 9.153, 16.49], [10.422, 7.037, 18.941], [7.289, 5.376, 15.273], [6.431, 1.225, 14.713], [0.034, 1.728, 16.49], [1.527, 5.768, 16.947], [1.75, 6.948, 20.837], [6.938, 6.715, 19.179], [7.665, 4.161, 16.768], [5.135, 5.31, 15.355], [8.506, 8.447, 17.149], [8.134, 0.88, 13.838], [9.224, 3.239, 16.471], [1.334, 3.232, 16.502], [4.919, 1.176, 17.206], [0.035, 9.775, 19.044], [3.445, 7.18, 18.567], [3.585, 4.046, 16.057], [6.778, 8.706, 16.862], [8.772, 5.702, 17.299], [10.472, 4.514, 19.096], [3.295, 2.144, 16.953]]}, "structure_after_r2SCAN": {"cell_angstrom": [10.5, 10.5, 30.0], "elements": "O O O O O O Si O O O O O Si Si O O Si O O Si O O Si Si O O O Si O Si Si O O O O O Si O O O Si O O Si Si Si O Si Si Si Si Si O O Si Si O O O O O Si O O Si O O O O O O O Hf O Hf Hf O Hf Hf Hf O Hf O O O O O O O Hf Hf O Hf Hf O O O O Hf O O O Hf O O O O Hf O O O O O Hf O O O Hf Hf Hf O Hf O O O Hf Hf O O O O O O O O O O Hf Hf O O O Hf O W Sc O O O O O Sc W O O O W Sc O O O O O O O O W O O Sc", "tags": "11011101000011110100001111110101011001101010001011111001111110011000000121112121222212212121211121221121211211122111211112222122112212222121112211111111111111111111111111", "positions_angstrom": [[8.55, 4.116, 10.691], [2.587, 10.317, 12.803], [5.738, 10.232, 6.453], [9.583, 7.097, 14.364], [3.266, 3.749, 12.02], [4.263, 0.755, 11.041], [6.43, 6.566, 7.681], [1.981, 6.056, 11.758], [1.25, 0.537, 7.566], [0.655, 1.933, 5.445], [3.642, 8.702, 6.891], [6.142, 5.999, 9.203], [4.854, 4.266, 11.907], [5.14, 6.811, 10.166], [10.04, 1.381, 9.269], [5.428, 9.646, 12.818], [0.728, 7.141, 8.082], [2.313, 1.969, 9.519], [9.621, 7.134, 5.535], [8.644, 1.46, 8.42], [10.139, 5.967, 7.839], [3.02, 0.403, 5.773], [2.266, 4.522, 15.562], [8.731, 0.402, 12.311], [7.138, 7.466, 13.166], [8.103, 1.679, 11.508], [3.711, 6.751, 14.859], [1.914, 4.578, 12.418], [0.461, 9.756, 5.34], [6.621, 8.692, 12.17], [0.999, 1.764, 8.602], [4.66, 5.717, 11.215], [2.16, 6.698, 7.429], [1.061, 7.397, 9.62], [5.952, 3.333, 11.11], [4.944, 6.432, 6.966], [1.363, 0.512, 5.949], [7.529, 2.423, 9.118], [7.93, 9.559, 11.768], [7.773, 0.113, 8.194], [3.238, 0.629, 9.762], [8.379, 9.39, 6.023], [8.625, 5.053, 13.037], [7.14, 9.61, 7.08], [4.124, 10.233, 6.83], [3.674, 7.267, 7.602], [4.56, 1.292, 13.851], [10.28, 2.947, 6.43], [0.865, 7.06, 11.164], [8.242, 6.424, 13.809], [1.313, 9.969, 11.787], [7.467, 2.898, 10.653], [0.446, 3.987, 11.966], [0.056, 8.493, 7.486], [9.87, 8.713, 6.034], [4.172, 0.256, 12.626], [10.364, 0.227, 12.025], [0.941, 8.414, 12.01], [5.425, 4.521, 13.371], [9.925, 6.323, 11.263], [0.397, 1.464, 14.372], [9.252, 5.818, 6.483], [8.962, 2.128, 6.968], [5.918, 8.019, 10.888], [9.549, 4.815, 11.724], [9.746, 4.379, 5.839], [3.961, 7.389, 9.197], [6.796, 8.162, 7.744], [7.65, 5.815, 6.888], [4.055, 0.388, 8.324], [0.745, 3.134, 7.746], [2.035, 10.12, 10.302], [5.501, 6.765, 22.576], [7.284, 1.44, 18.653], [5.366, 0.657, 18.602], [9.11, 5.707, 18.852], [5.5, 2.881, 24.049], [7.14, 8.351, 20.016], [3.751, 4.177, 23.679], [1.978, 0.534, 18.783], [2.001, 2.882, 24.051], [7.252, 9.428, 23.676], [10.751, 0.399, 22.29], [7.251, 2.928, 22.094], [8.073, 3.879, 18.148], [5.503, 8.134, 24.047], [5.501, 10.574, 24.101], [3.666, 2.007, 18.365], [3.749, 2.927, 22.094], [1.929, 5.748, 18.756], [3.751, 9.428, 23.676], [6.696, 9.436, 18.062], [7.249, 4.178, 23.679], [10.788, 3.202, 20.049], [5.526, 9.6, 20.205], [10.77, 1.91, 18.463], [3.751, 0.4, 22.287], [6.689, 9.518, 15.381], [8.999, 6.764, 22.577], [10.754, 8.178, 22.09], [1.996, 9.563, 20.305], [9.115, 1.753, 20.43], [10.751, 9.425, 23.678], [2.026, 1.804, 20.422], [3.752, 5.65, 22.29], [3.694, 9.936, 18.482], [5.418, 1.857, 20.38], [2.001, 6.764, 22.574], [1.854, 0.802, 16.652], [6.154, 4.739, 16.954], [2.055, 4.325, 20.291], [9.001, 8.133, 24.048], [9.0, 10.574, 24.106], [7.345, 3.029, 19.961], [3.684, 4.755, 18.471], [5.76, 4.319, 19.786], [10.752, 2.925, 22.097], [9.162, 0.59, 18.663], [10.724, 8.442, 19.965], [3.805, 3.28, 19.948], [9.394, 0.662, 16.621], [5.502, 1.514, 22.576], [3.752, 8.177, 22.092], [2.001, 5.323, 24.102], [5.5, 5.324, 24.103], [5.382, 5.851, 18.452], [2.001, 1.514, 22.578], [9.002, 2.883, 24.051], [8.795, 9.504, 19.906], [5.538, 7.209, 16.615], [8.997, 5.324, 24.105], [7.25, 5.65, 22.289], [8.964, 4.314, 20.372], [7.254, 8.178, 22.091], [2.001, 8.132, 24.046], [7.253, 0.402, 22.288], [2.002, 10.573, 24.104], [3.727, 8.527, 19.982], [10.75, 4.178, 23.68], [1.623, 8.322, 16.054], [5.34, 7.024, 20.284], [9.038, 7.055, 20.466], [9.003, 1.515, 22.58], [10.749, 5.65, 22.291], [3.337, 7.885, 16.201], [10.438, 7.142, 16.107], [1.798, 4.75, 14.042], [7.089, 2.968, 15.315], [4.012, 9.396, 15.758], [10.727, 7.104, 18.432], [7.365, 5.742, 15.06], [6.474, 1.052, 14.697], [0.256, 1.746, 16.029], [1.802, 5.746, 16.542], [2.027, 7.044, 20.37], [7.296, 6.877, 18.549], [7.934, 4.215, 16.284], [5.264, 5.369, 15.051], [8.785, 8.278, 16.686], [8.174, 0.652, 13.802], [9.532, 3.25, 16.018], [1.641, 3.151, 16.154], [5.354, 1.155, 16.616], [0.326, 9.858, 18.533], [3.522, 7.314, 18.133], [3.821, 4.02, 15.652], [7.03, 8.399, 16.649], [9.151, 5.679, 16.772], [10.797, 4.596, 18.596], [3.592, 1.94, 16.125]]}, "run_times": ["melt and quench of 2 cells with the learned potential PET-MAD, 64 runs (170 atoms): 4,254 to 5,451 s each on 4 vCPUs (AMD EPYC).", "r²SCAN relaxation, 128 runs (170 atoms): 150 to 1,060 s each on 16 vCPUs (AMD EPYC, Intel Xeon).", "HSE06 single point, 4 runs (170 atoms): 448 to 1,343 s each on 16 vCPUs (AMD EPYC, Intel Xeon)."]}